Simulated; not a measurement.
{"formula": "Sc6Ru5Pd", "space_group": "Immm", "property": "relaxed structure and formation energy", "method": {"name": "r²SCAN", "program": "dft", "known_error": "On alloys and other crystals with few anions or none in our tests, it missed measured formation enthalpies by 0.05 eV per atom and volumes by 1.5% on average. Its competing phases and elements may have used any of our builds. Put on one zero, their energies agreed within 0.13 meV per atom in nine of ten, but about one magnetic run in fifty ended in another state."}, "notes": ["A learned potential took the relaxation's first steps, and DFT finished it. No distortion of lower symmetry was looked for, except any that an order of spins or orbitals brings, so the crystal may be unstable against one.", "The hull is built from a list of measured and predicted phases of these elements, in the same method. Most of those were relaxed by a learned potential and then loosely by DFT, which in a few left the potential's cell as it was.", "In our tests the cohesive energies of 22 transition metals missed by 0.4 eV per atom on average, and a compound carries its elements' errors in proportion.", "The states at the Fermi level are averaged over about 0.1 eV.", "A label such as Sc1 counts that element's sites, in the structure's order.", "The formation energy is relative to hcp Sc (ferromagnetic in r²SCAN, unlike the real metal; the moments lower that metal by about 40 meV per Sc atom), hcp Ru and fcc Pd (ferromagnetic in r²SCAN, unlike the real metal; the moments lower that metal by about 10 meV per Pd atom).", "Our list of phases has no other structure of this formula, so none was compared."], "structure": {"cell": {"a": 4.535, "b": 6.423, "c": 13.564}, "sites": [["Sc", "4g", 0, 0.2414, 0], ["Sc", "8l", 0, 0.2545, 0.3303], ["Ru", "2b", 0, 0.5, 0.5], ["Ru", "4i", 0, 0, 0.1667], ["Ru", "4j", 0.5, 0, 0.3352], ["Pd", "2c", 0.5, 0.5, 0]], "relaxed_in": "r²SCAN", "before_relaxation": {"source": "a calculated one from the Alexandria database", "space_group": "Immm", "cell": {"a": 4.56, "b": 6.456, "c": 13.634}, "sites": [["Sc", "4g", 0, 0.2414, 0], ["Sc", "8l", 0, 0.2544, 0.3298], ["Ru", "2b", 0, 0.5, 0.5], ["Ru", "4i", 0, 0, 0.1665], ["Ru", "4j", 0.5, 0, 0.3354], ["Pd", "2c", 0.5, 0.5, 0]]}}, "values": {"formation_energy_eV_per_atom": -0.667, "energy_above_hull_meV_per_atom": 0, "cohesive_energy_eV_per_atom": 5.65, "band_gap_eV": 0.0, "states_at_fermi_level_per_eV_per_atom": 0.51, "unenhanced_sommerfeld_coefficient_mJ_per_K2_per_mol_of_atoms": 1.2, "density_g_per_cm3": 7.41, "volume_Å3_per_atom": 16.46, "magnetic_order": "none", "dimensions_of_bonding": 3, "is_polar": false, "nearest_neighbours_Å": {"Sc–Ru": 2.74, "Sc–Pd": 2.81}, "neighbours": {"Sc1": "6 Ru (2 at 2.74, 2 at 2.75 and 2 at 2.78 Å), 2 Pd at 2.81 Å and 6 Sc (1 at 3.10, 4 at 3.23 and 1 at 3.32 Å)", "Sc2": "7 Ru at 2.74 to 2.80 Å, 1 Pd at 2.82 Å and 6 Sc at 3.14 to 3.27 Å", "Ru1": "8 Sc (4 at 2.75 and 4 at 2.79 Å), 4 Ru at 3.20 Å and 2 Pd at 3.21 Å", "Ru2": "8 Sc (2 at 2.74 and 6 at 2.76 Å) and 6 Ru (2 at 3.20, 2 at 3.21 and 2 at 3.22 Å)", "Ru3": "8 Sc (2 at 2.74, 2 at 2.78 and 4 at 2.80 Å), 2 Pd at 3.18 Å and 4 Ru (2 at 3.21 and 2 at 3.22 Å)", "Pd": "8 Sc (4 at 2.81 and 4 at 2.82 Å) and 6 Ru (4 at 3.18 and 2 at 3.21 Å)"}, "lowest_mixture_of_other_formulas": [{"formula": "ScRu", "space_group": "Pm-3m", "share_of_atoms": 0.5, "formation_energy_eV_per_atom": -0.559, "structure_is_from": "the Materials Project"}, {"formula": "Sc3Ru2Pd", "space_group": "P4/mmm", "share_of_atoms": 0.5, "formation_energy_eV_per_atom": -0.766, "structure_is_from": "OQMD"}], "energy_above_that_mixture_meV_per_atom": -4}, "notes_on_the_results": {"notes": ["The relaxed crystal is itself among the listed phases, one from Alexandria.", "No lower state came from starting with parallel or opposed spins."]}, "run_times": {"relaxation_and_ground_state": ["The learned potential PET-MAD, first guess at the structure, which DFT may not use (12 atoms): 12 s on 4 vCPUs (Intel Xeon).", "r²SCAN single point, 10 runs (12 atoms): from 12 s (160 k-points, light settings) to 37 s (160 k-points, spin-polarised, light settings) on 4 vCPUs (AMD EPYC), summing to 3.9 min.", "r²SCAN single point (12 atoms, 480 k-points): 12 s on 16 vCPUs (AMD EPYC).", "r²SCAN relaxation (12 atoms, 192 k-points, 5 steps): 12 s on 16 vCPUs (AMD EPYC).", "r²SCAN single point with band energies (12 atoms, 240 k-points, bands at 193 k-points): 16 s on 16 vCPUs (Intel Xeon).", "Together these used 27 vCPU-minutes."]}}